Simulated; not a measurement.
{"material": "amorphous Ti₀.₇Si₀.₃O₁.₂₂N₀.₅₂ on Ge", "family": "amorphous insulators on silicon, germanium and other cubic channels", "design": {"channel": "Ge", "host": "Ti", "guest": "Si", "share": 0.3, "nitrogen": 0.3}, "what": "one periodic stack of amorphous Ti₀.₇Si₀.₃O₁.₂₂N₀.₅₂ and Ge(001), with two interfaces", "formula": "Ti35Ge88N30O71Si15", "method": "A stack is periodic, with two abrupt interfaces on Ge(001), and has no native oxide, interlayer, hydrogen or fixed charge. The insulator has just enough extra anions to take the electrons of the faces' cut bonds. The insulator was melted and quenched between the faces by the learned potential PET-MAD, with every mass set to 25 u, under restraints that keep the channel whole, its back bonds free of anions, the anions apart and the film unpolarised. Then r²SCAN relaxed it for up to about eight steps at one k-point, with the channel's inner planes held, and lined up the two sides by the potentials at their atoms. The insulator's edges are medians over 6 cells of the glass alone, which PET-MAD quenched and r²SCAN relaxed. They are from PBE0 with 1/ε∞ of exact exchange, in one snapshot of PET-MAD's zero-point and 300 K vibrations. The channel's edges are HSE06's at r²SCAN's lattice, with the valence edge raised as spin–orbit coupling raises r²SCAN's. The code is our DFT code, but for the channel's lattice and spin–orbit shift and the glass's ε∞, which are VASP's.", "check_against_measurements": {"summary": "This method failed its check, against internal photoemission from one group on 12 channels and photoemission from seven groups on silicon. Between channels, a change in the insulator's conduction edge over the channel's valence edge was 0.68 eV off (root mean square), where 0.5 was allowed and predicting no change gives 0.70. A change of insulator was 0.69 eV off for electrons, against 0.64, and 0.87 for holes, against 0.92. Without silica, both were about twice as far off as predicting no change. Against internal photoemission, the conduction edges of insulators other than silica lay 0.5 eV too low on silicon, on average, and 0.5 eV too high on germanium. Barriers for holes were 0.7 eV too high on average, and Al₂O₃'s and HfO₂'s on silicon 0.9 to 2.3 eV too high. Nine of the alloy channels weren't compared, SiGe among them. The channel's gap, which the barrier for electrons subtracts, is unchecked, as are the density, the permittivity and the bonds.", "properties": {}}, "caveats": ["The potential feels no long-range field, and it sets where the ions near the interface end up, and so the interface's dipole. Melting eight pairs again in r²SCAN moved their mean barriers by up to 0.7 eV, and the standard errors leave that out.", "A stack has a gap if r²SCAN gives it over 0.3 eV at its one k-point. The others are averaged in, and the mean is unsound if they are the majority.", "By our own rule, a cell is partly crystallised if its cations' strongest Bragg peak is over half a perfect crystal's. Glassy ones have 0.15 to 0.4 of it, and some lie between.", "The hybrid's gaps of these glasses can miss those of real films by about 2 eV either way. Silica's is 9.9 eV against a measured 8.9 (Afanas'ev and Stesmans, 2000)."], "this_stack": {"electron_barrier_ev": 1.026, "hole_barrier_ev": 2.265, "r2scan_gap_at_one_k_point_ev": 0.631}, "mean_of_all_stacks": {"electron_barrier_ev": 1.209, "hole_barrier_ev": 2.083, "percent_with_a_gap": 90.0}, "partly_crystallised": false, "strongest_bragg_peak_of_the_cations": 0.224, "mean_atom_of_the_channel_faces": {"bonds_to_insulator_anions": 2.0, "bonds_to_insulator_cations": 0.188, "bonds_along_the_face": 0.125, "share_with_under_four_bonds": 0.0}, "largest_force_left_ev_angstrom": 0.546, "quench_ps": 13.8, "structure_from_learned_potential": {"lattice_angstrom": [[11.361, 0.0, 0.0], [0.0, 11.361, 0.0], [0.0, 0.0, 31.684]], "sites_fractional": [["Ge", 0.035, 0.0372, 0.4562], ["Ge", 0.2432, 0.2428, 0.4421], ["Ge", 0.0273, 0.5191, 0.4544], ["Ge", 0.2919, 0.8003, 0.4512], ["Ge", 0.4975, 0.0059, 0.444], ["Ge", 0.7026, 0.218, 0.4475], ["Ge", 0.5438, 0.543, 0.463], ["Ge", 0.7426, 0.7457, 0.4464], ["Ge", 0.1287, 0.386, 0.4023], ["Ge", 0.3747, 0.1262, 0.3987], ["Ge", 0.1288, 0.8842, 0.4076], ["Ge", 0.3925, 0.635, 0.4105], ["Ge", 0.6152, 0.3841, 0.4083], ["Ge", 0.8735, 0.1266, 0.4093], ["Ge", 0.6255, 0.8779, 0.4019], ["Ge", 0.8814, 0.6213, 0.4062], ["Ge", 0.9979, 0.254, 0.3612], ["Ge", 0.2482, 0.9994, 0.3579], ["Ge", 0.0022, 0.7522, 0.3616], ["Ge", 0.2604, 0.5101, 0.3612], ["Ge", 0.5005, 0.2575, 0.3589], ["Ge", 0.7562, 0.0021, 0.3601], ["Ge", 0.5019, 0.752, 0.3586], ["Ge", 0.7505, 0.4997, 0.3612], ["Ge", 0.125, 0.125, 0.3137], ["Ge", 0.375, 0.375, 0.3137], ["Ge", 0.125, 0.625, 0.3137], ["Ge", 0.375, 0.875, 0.3137], ["Ge", 0.625, 0.125, 0.3137], ["Ge", 0.875, 0.375, 0.3137], ["Ge", 0.625, 0.625, 0.3137], ["Ge", 0.875, 0.875, 0.3137], ["Ge", 0.0, 0.0, 0.2689], ["Ge", 0.25, 0.25, 0.2689], ["Ge", 0.0, 0.5, 0.2689], ["Ge", 0.25, 0.75, 0.2689], ["Ge", 0.5, 0.0, 0.2689], ["Ge", 0.75, 0.25, 0.2689], ["Ge", 0.5, 0.5, 0.2689], ["Ge", 0.75, 0.75, 0.2689], ["Ge", 0.125, 0.375, 0.2241], ["Ge", 0.375, 0.125, 0.2241], ["Ge", 0.125, 0.875, 0.2241], ["Ge", 0.375, 0.625, 0.2241], ["Ge", 0.625, 0.375, 0.2241], ["Ge", 0.875, 0.125, 0.2241], ["Ge", 0.625, 0.875, 0.2241], ["Ge", 0.875, 0.625, 0.2241], ["Ge", 0.0, 0.25, 0.1793], ["Ge", 0.25, 0.0, 0.1793], ["Ge", 0.0, 0.75, 0.1793], ["Ge", 0.25, 0.5, 0.1793], ["Ge", 0.5, 0.25, 0.1793], ["Ge", 0.75, 0.0, 0.1793], ["Ge", 0.5, 0.75, 0.1793], ["Ge", 0.75, 0.5, 0.1793], ["Ge", 0.125, 0.125, 0.1345], ["Ge", 0.375, 0.375, 0.1345], ["Ge", 0.125, 0.625, 0.1345], ["Ge", 0.375, 0.875, 0.1345], ["Ge", 0.625, 0.125, 0.1345], ["Ge", 0.875, 0.375, 0.1345], ["Ge", 0.625, 0.625, 0.1345], ["Ge", 0.875, 0.875, 0.1345], ["Ge", 0.9878, 0.0032, 0.0881], ["Ge", 0.2488, 0.2536, 0.0887], ["Ge", 0.0012, 0.4945, 0.087], ["Ge", 0.2426, 0.7504, 0.0899], ["Ge", 0.497, 0.0082, 0.0895], ["Ge", 0.7448, 0.2528, 0.0838], ["Ge", 0.4949, 0.5073, 0.0908], ["Ge", 0.7469, 0.7417, 0.0904], ["Ge", 0.1304, 0.374, 0.0395], ["Ge", 0.3696, 0.1284, 0.0433], ["Ge", 0.1049, 0.8655, 0.0467], ["Ge", 0.3689, 0.6283, 0.0461], ["Ge", 0.6063, 0.3865, 0.0427], ["Ge", 0.8652, 0.1175, 0.0341], ["Ge", 0.6064, 0.8626, 0.0494], ["Ge", 0.8619, 0.6079, 0.0431], ["Ge", 0.0347, 0.209, 0.0002], ["Ge", 0.2357, 0.9913, 0.0072], ["Ge", 0.9489, 0.7662, 0.0036], ["Ge", 0.2746, 0.4952, 0.9964], ["Ge", 0.4686, 0.2784, 0.9968], ["Ge", 0.7613, 0.8851, 0.9985], ["Ge", 0.448, 0.7885, 0.0024], ["Ge", 0.718, 0.5123, 0.9913], ["O", 0.2763, 0.6399, 0.8181], ["O", 0.6489, 0.4887, 0.7447], ["Ti", 0.0341, 0.9201, 0.7552], ["O", 0.1217, 0.1865, 0.9028], ["Ti", 0.7417, 0.7848, 0.6991], ["O", 0.9249, 0.5049, 0.912], ["O", 0.8178, 0.682, 0.559], ["Ti", 0.1235, 0.6638, 0.5279], ["O", 0.1982, 0.3349, 0.5513], ["N", 0.0802, 0.1011, 0.6078], ["O", 0.0598, 0.5333, 0.5674], ["O", 0.2964, 0.5603, 0.5633], ["Ti", 0.4225, 0.2416, 0.6493], ["O", 0.1534, 0.5682, 0.6483], ["N", 0.4692, 0.989, 0.5579], ["O", 0.3616, 0.2939, 0.8666], ["O", 0.7177, 0.5266, 0.8506], ["O", 0.1924, 0.5284, 0.4891], ["Ti", 0.213, 0.2865, 0.6101], ["N", 0.7479, 0.0965, 0.8981], ["Ti", 0.695, 0.0403, 0.8434], ["O", 0.8117, 0.6255, 0.7052], ["O", 0.8166, 0.1609, 0.6405], ["N", 0.3196, 0.3596, 0.6415], ["N", 0.3366, 0.7556, 0.8952], ["O", 0.6809, 0.3342, 0.8887], ["Ti", 0.7838, 0.9815, 0.637], ["Si", 0.3507, 0.5615, 0.7823], ["N", 0.7567, 0.9679, 0.696], ["Ti", 0.4403, 0.742, 0.8421], ["N", 0.3702, 0.3832, 0.9694], ["Ti", 0.9334, 0.6605, 0.7561], ["N", 0.4704, 0.6572, 0.7846], ["N", 0.044, 0.5233, 0.8073], ["O", 0.2148, 0.9619, 0.5678], ["N", 0.1827, 0.0027, 0.7708], ["O", 0.2753, 0.5606, 0.7389], ["Si", 0.7146, 0.7209, 0.5266], ["O", 0.9597, 0.3226, 0.8578], ["Ti", 0.0264, 0.9483, 0.5631], ["Si", 0.3175, 0.8804, 0.9234], ["O", 0.0089, 0.9908, 0.5091], ["N", 0.6637, 0.6389, 0.482], ["O", 0.0411, 0.7788, 0.56], ["Si", 0.4154, 0.0102, 0.8539], ["N", 0.6376, 0.0014, 0.613], ["Ti", 0.7601, 0.4787, 0.9043], ["O", 0.759, 0.3805, 0.9605], ["N", 0.3363, 0.8867, 0.978], ["Si", 0.2177, 0.0356, 0.6139], ["O", 0.977, 0.7097, 0.9526], ["O", 0.5441, 0.0721, 0.852], ["O", 0.8788, 0.8123, 0.7366], ["Ti", 0.5954, 0.2108, 0.7569], ["Si", 0.1639, 0.0979, 0.8139], ["O", 0.7721, 0.8234, 0.4955], ["Ti", 0.6867, 0.2478, 0.6703], ["O", 0.0691, 0.0329, 0.8448], ["O", 0.8591, 0.384, 0.7831], ["O", 0.3936, 0.7747, 0.5693], ["Ti", 0.7498, 0.7201, 0.8406], ["Ti", 0.0775, 0.0332, 0.9026], ["O", 0.604, 0.7481, 0.558], ["N", 0.7237, 0.8622, 0.9409], ["O", 0.9392, 0.9723, 0.9212], ["Ti", 0.9583, 0.2136, 0.6128], ["O", 0.5325, 0.2184, 0.6963], ["N", 0.9139, 0.2643, 0.5578], ["O", 0.0206, 0.656, 0.4859], ["O", 0.0172, 0.8288, 0.6368], ["N", 0.112, 0.6504, 0.8866], ["O", 0.9571, 0.2619, 0.955], ["Si", 0.9748, 0.6424, 0.9079], ["N", 0.4178, 0.8931, 0.8183], ["Ti", 0.6817, 0.5391, 0.6942], ["Ti", 0.3169, 0.3842, 0.9095], ["O", 0.7326, 0.2428, 0.7233], ["Ti", 0.1143, 0.6543, 0.8255], ["Ti", 0.3017, 0.4448, 0.5158], ["Si", 0.6362, 0.7387, 0.9264], ["Si", 0.0486, 0.5129, 0.6204], ["Si", 0.6183, 0.4006, 0.6047], ["O", 0.3646, 0.4228, 0.794], ["O", 0.2349, 0.7713, 0.5048], ["N", 0.5544, 0.2615, 0.6107], ["Si", 0.7723, 0.2787, 0.54], ["O", 0.9323, 0.5954, 0.6284], ["O", 0.9175, 0.0074, 0.7757], ["N", 0.157, 0.2489, 0.8026], ["N", 0.6888, 0.4098, 0.6535], ["O", 0.1819, 0.9239, 0.9184], ["O", 0.4015, 0.9818, 0.9035], ["O", 0.3293, 0.3194, 0.4795], ["Si", 0.2512, 0.6368, 0.9085], ["O", 0.0344, 0.7647, 0.7902], ["O", 0.6992, 0.1582, 0.5482], ["O", 0.6805, 0.0841, 0.7833], ["O", 0.9849, 0.4145, 0.4937], ["N", 0.3172, 0.1441, 0.6187], ["O", 0.7099, 0.3889, 0.5649], ["N", 0.0453, 0.3593, 0.6213], ["Si", 0.8017, 0.9949, 0.932], ["Ti", 0.3479, 0.0019, 0.7733], ["O", 0.8831, 0.951, 0.5865], ["Ti", 0.7685, 0.9605, 0.754], ["N", 0.308, 0.0913, 0.8313], ["O", 0.1307, 0.0903, 0.98], ["O", 0.7763, 0.8012, 0.6381], ["Ti", 0.9032, 0.7377, 0.6047], ["O", 0.5575, 0.215, 0.9563], ["O", 0.0252, 0.9836, 0.7006], ["Ti", 0.6983, 0.2381, 0.9308], ["Ti", 0.573, 0.1147, 0.5782], ["O", 0.338, 0.5308, 0.8906], ["N", 0.6465, 0.8322, 0.7489], ["O", 0.4269, 0.1614, 0.7688], ["N", 0.4564, 0.5226, 0.5104], ["Ti", 0.0126, 0.3663, 0.8065], ["O", 0.5348, 0.5152, 0.5977], ["O", 0.7964, 0.6343, 0.7914], ["O", 0.462, 0.8717, 0.6451], ["O", 0.7454, 0.8925, 0.8309], ["O", 0.3973, 0.9011, 0.7242], ["O", 0.7618, 0.3013, 0.4898], ["O", 0.1414, 0.1479, 0.4693], ["O", 0.6185, 0.3206, 0.7954], ["N", 0.2298, 0.9349, 0.6549], ["O", 0.5199, 0.7413, 0.9565], ["O", 0.1614, 0.4073, 0.9198], ["N", 0.6014, 0.7355, 0.8727], ["Ti", 0.5345, 0.8718, 0.5933], ["Ti", 0.3266, 0.2684, 0.8103], ["N", 0.7938, 0.0441, 0.9864], ["O", 0.596, 0.1134, 0.4682], ["N", 0.6961, 0.5983, 0.941], ["Si", 0.0953, 0.8862, 0.6733], ["Ti", 0.724, 0.4533, 0.7954], ["Ti", 0.3452, 0.8973, 0.5363], ["Ti", 0.1847, 0.6349, 0.7001], ["Ti", 0.0367, 0.3752, 0.5453], ["Si", 0.3489, 0.8594, 0.6755], ["O", 0.1258, 0.7933, 0.7113], ["O", 0.038, 0.5866, 0.724], ["O", 0.875, 0.7051, 0.8762], ["O", 0.5939, 0.6797, 0.6914], ["Ti", 0.4461, 0.6087, 0.5615], ["N", 0.3925, 0.9135, 0.4757], ["O", 0.328, 0.7214, 0.6841], ["Ti", 0.0344, 0.3192, 0.9085], ["Ti", 0.5102, 0.7566, 0.7382], ["O", 0.2358, 0.6105, 0.9598]]}, "structure_after_r2scan": {"lattice_angstrom": [[11.361, 0.0, 0.0], [0.0, 11.361, 0.0], [0.0, 0.0, 31.684]], "sites_fractional": [["Ge", 0.0448, 0.0375, 0.4538], ["Ge", 0.2499, 0.2471, 0.4422], ["Ge", 0.0078, 0.5131, 0.4497], ["Ge", 0.3022, 0.8048, 0.451], ["Ge", 0.5043, 0.009, 0.4438], ["Ge", 0.7142, 0.216, 0.448], ["Ge", 0.5559, 0.5437, 0.4628], ["Ge", 0.7469, 0.7489, 0.4452], ["Ge", 0.1331, 0.3899, 0.4034], ["Ge", 0.3785, 0.1283, 0.3991], ["Ge", 0.1372, 0.884, 0.4076], ["Ge", 0.4004, 0.6376, 0.4125], ["Ge", 0.6215, 0.3809, 0.4099], ["Ge", 0.8795, 0.1242, 0.4089], ["Ge", 0.629, 0.8803, 0.4016], ["Ge", 0.8751, 0.625, 0.4029], ["Ge", 0.0015, 0.2559, 0.3611], ["Ge", 0.2514, 0.0016, 0.3572], ["Ge", 0.0064, 0.7537, 0.3608], ["Ge", 0.2638, 0.5134, 0.3611], ["Ge", 0.5036, 0.2592, 0.3588], ["Ge", 0.7587, 0.0035, 0.3591], ["Ge", 0.5037, 0.7534, 0.3584], ["Ge", 0.7477, 0.4974, 0.3598], ["Ge", 0.125, 0.125, 0.3137], ["Ge", 0.375, 0.375, 0.3137], ["Ge", 0.125, 0.625, 0.3137], ["Ge", 0.375, 0.875, 0.3137], ["Ge", 0.625, 0.125, 0.3137], ["Ge", 0.875, 0.375, 0.3137], ["Ge", 0.625, 0.625, 0.3137], ["Ge", 0.875, 0.875, 0.3137], ["Ge", 0.0, 0.0, 0.2689], ["Ge", 0.25, 0.25, 0.2689], ["Ge", 0.0, 0.5, 0.2689], ["Ge", 0.25, 0.75, 0.2689], ["Ge", 0.5, 0.0, 0.2689], ["Ge", 0.75, 0.25, 0.2689], ["Ge", 0.5, 0.5, 0.2689], ["Ge", 0.75, 0.75, 0.2689], ["Ge", 0.125, 0.375, 0.2241], ["Ge", 0.375, 0.125, 0.2241], ["Ge", 0.125, 0.875, 0.2241], ["Ge", 0.375, 0.625, 0.2241], ["Ge", 0.625, 0.375, 0.2241], ["Ge", 0.875, 0.125, 0.2241], ["Ge", 0.625, 0.875, 0.2241], ["Ge", 0.875, 0.625, 0.2241], ["Ge", 0.0, 0.25, 0.1793], ["Ge", 0.25, 0.0, 0.1793], ["Ge", 0.0, 0.75, 0.1793], ["Ge", 0.25, 0.5, 0.1793], ["Ge", 0.5, 0.25, 0.1793], ["Ge", 0.75, 0.0, 0.1793], ["Ge", 0.5, 0.75, 0.1793], ["Ge", 0.75, 0.5, 0.1793], ["Ge", 0.125, 0.125, 0.1345], ["Ge", 0.375, 0.375, 0.1345], ["Ge", 0.125, 0.625, 0.1345], ["Ge", 0.375, 0.875, 0.1345], ["Ge", 0.625, 0.125, 0.1345], ["Ge", 0.875, 0.375, 0.1345], ["Ge", 0.625, 0.625, 0.1345], ["Ge", 0.875, 0.875, 0.1345], ["Ge", 0.9923, 0.9999, 0.0881], ["Ge", 0.2541, 0.2494, 0.0885], ["Ge", 0.0038, 0.4903, 0.0873], ["Ge", 0.2471, 0.7455, 0.0885], ["Ge", 0.5016, 0.0048, 0.0894], ["Ge", 0.7481, 0.2518, 0.0837], ["Ge", 0.4949, 0.5081, 0.0897], ["Ge", 0.7478, 0.7399, 0.0902], ["Ge", 0.1371, 0.3715, 0.0394], ["Ge", 0.379, 0.1265, 0.0424], ["Ge", 0.1124, 0.866, 0.0458], ["Ge", 0.3661, 0.6198, 0.0414], ["Ge", 0.6115, 0.3874, 0.0423], ["Ge", 0.8753, 0.1192, 0.0344], ["Ge", 0.6109, 0.8612, 0.048], ["Ge", 0.8692, 0.6087, 0.0439], ["Ge", 0.044, 0.2062, 0.9996], ["Ge", 0.2473, 0.9885, 0.006], ["Ge", 0.9532, 0.7688, 0.0048], ["Ge", 0.2673, 0.4808, 0.9881], ["Ge", 0.4789, 0.2761, 0.9959], ["Ge", 0.768, 0.8915, 0.9979], ["Ge", 0.4554, 0.7821, 0.0004], ["Ge", 0.7301, 0.5105, 0.9918], ["O", 0.3017, 0.6404, 0.8183], ["O", 0.6793, 0.4883, 0.7446], ["Ti", 0.0619, 0.9264, 0.7544], ["O", 0.1789, 0.2389, 0.9068], ["Ti", 0.7707, 0.7843, 0.6995], ["O", 0.9385, 0.5086, 0.9141], ["O", 0.8378, 0.6796, 0.5585], ["Ti", 0.1331, 0.6601, 0.52], ["O", 0.2139, 0.3286, 0.5515], ["N", 0.122, 0.1294, 0.6155], ["O", 0.0927, 0.5434, 0.5664], ["O", 0.3454, 0.5186, 0.5733], ["Ti", 0.4492, 0.2392, 0.6498], ["O", 0.1849, 0.5746, 0.6471], ["N", 0.4867, 0.9851, 0.5581], ["O", 0.3994, 0.2953, 0.868], ["O", 0.7393, 0.5275, 0.8507], ["O", 0.2264, 0.5379, 0.4961], ["Ti", 0.2347, 0.2813, 0.611], ["N", 0.7726, 0.0989, 0.8979], ["Ti", 0.7208, 0.0405, 0.8435], ["O", 0.8404, 0.6264, 0.7049], ["O", 0.8427, 0.1619, 0.641], ["N", 0.3373, 0.3494, 0.6466], ["N", 0.3485, 0.7506, 0.8931], ["O", 0.6979, 0.3357, 0.8902], ["Ti", 0.8089, 0.9838, 0.6363], ["Si", 0.3776, 0.5643, 0.7822], ["N", 0.7852, 0.9697, 0.6958], ["Ti", 0.4592, 0.7465, 0.8407], ["N", 0.3757, 0.3689, 0.966], ["Ti", 0.966, 0.6587, 0.7586], ["N", 0.4937, 0.6641, 0.7843], ["N", 0.0627, 0.5437, 0.8034], ["O", 0.2281, 0.9651, 0.569], ["N", 0.2018, 0.0142, 0.7744], ["O", 0.3003, 0.5594, 0.7393], ["Si", 0.7346, 0.7182, 0.5258], ["O", 0.0096, 0.3487, 0.8601], ["Ti", 0.0506, 0.9392, 0.5596], ["Si", 0.3342, 0.8791, 0.921], ["O", 0.0261, 0.9849, 0.5065], ["N", 0.6789, 0.6378, 0.4813], ["O", 0.0484, 0.7774, 0.5558], ["Si", 0.4408, 0.0127, 0.8542], ["N", 0.6603, 0.9985, 0.6115], ["Ti", 0.7721, 0.4814, 0.9049], ["O", 0.7807, 0.3813, 0.9613], ["N", 0.3439, 0.8828, 0.9758], ["Si", 0.247, 0.0413, 0.6146], ["O", 0.99, 0.7116, 0.9545], ["O", 0.5694, 0.0738, 0.8517], ["O", 0.9019, 0.8134, 0.7387], ["Ti", 0.6243, 0.2104, 0.7574], ["Si", 0.1898, 0.1143, 0.8169], ["O", 0.7896, 0.8208, 0.4941], ["Ti", 0.7136, 0.2469, 0.6711], ["O", 0.0919, 0.0773, 0.8519], ["O", 0.891, 0.3844, 0.7864], ["O", 0.4136, 0.7656, 0.5673], ["Ti", 0.768, 0.7205, 0.8401], ["Ti", 0.1065, 0.0686, 0.9095], ["O", 0.628, 0.7503, 0.5582], ["N", 0.7467, 0.8656, 0.9395], ["O", 0.9706, 0.9878, 0.9226], ["Ti", 0.9846, 0.2205, 0.6147], ["O", 0.5599, 0.2154, 0.697], ["N", 0.944, 0.253, 0.557], ["O", 0.0425, 0.6542, 0.4745], ["O", 0.0509, 0.8328, 0.6328], ["N", 0.1235, 0.6525, 0.8872], ["O", 0.9772, 0.2389, 0.9488], ["Si", 0.9881, 0.6472, 0.9093], ["N", 0.439, 0.8977, 0.8176], ["Ti", 0.712, 0.5399, 0.6941], ["Ti", 0.3108, 0.3527, 0.9092], ["O", 0.7597, 0.2426, 0.7243], ["Ti", 0.1404, 0.6656, 0.8263], ["Ti", 0.3276, 0.4385, 0.5191], ["Si", 0.6551, 0.7437, 0.9257], ["Si", 0.0798, 0.5224, 0.6188], ["Si", 0.6563, 0.3986, 0.6056], ["O", 0.3997, 0.428, 0.7948], ["O", 0.242, 0.7769, 0.5042], ["N", 0.5845, 0.2639, 0.6121], ["Si", 0.8006, 0.2704, 0.54], ["O", 0.9613, 0.6006, 0.6279], ["O", 0.9445, 0.0107, 0.7757], ["N", 0.1925, 0.2645, 0.8037], ["N", 0.7253, 0.4077, 0.6545], ["O", 0.209, 0.9496, 0.9134], ["O", 0.4319, 0.9712, 0.9027], ["O", 0.3415, 0.3165, 0.4799], ["Si", 0.2635, 0.6314, 0.9085], ["O", 0.0642, 0.7735, 0.7903], ["O", 0.7181, 0.1559, 0.5486], ["O", 0.7084, 0.0834, 0.7835], ["O", 0.998, 0.4266, 0.4965], ["N", 0.3566, 0.1422, 0.6145], ["O", 0.7467, 0.3834, 0.5658], ["N", 0.0666, 0.3698, 0.6176], ["Si", 0.83, 0.9988, 0.9321], ["Ti", 0.3698, 0.0081, 0.7738], ["O", 0.9157, 0.9646, 0.5878], ["Ti", 0.7976, 0.961, 0.754], ["N", 0.3336, 0.0968, 0.8331], ["O", 0.1456, 0.0929, 0.9773], ["O", 0.8074, 0.8057, 0.6383], ["Ti", 0.9279, 0.7391, 0.6033], ["O", 0.5771, 0.2141, 0.9576], ["O", 0.0503, 0.985, 0.6992], ["Ti", 0.7166, 0.2372, 0.9317], ["Ti", 0.5913, 0.1144, 0.5789], ["O", 0.3165, 0.506, 0.891], ["N", 0.6711, 0.8336, 0.7477], ["O", 0.4533, 0.1627, 0.7701], ["N", 0.4796, 0.5163, 0.5119], ["Ti", 0.0471, 0.3796, 0.8069], ["O", 0.5806, 0.518, 0.5988], ["O", 0.8215, 0.6337, 0.7917], ["O", 0.4863, 0.8696, 0.645], ["O", 0.7704, 0.8933, 0.8305], ["O", 0.4226, 0.9124, 0.7246], ["O", 0.7856, 0.2927, 0.4897], ["O", 0.1455, 0.1518, 0.4674], ["O", 0.6486, 0.3209, 0.7959], ["N", 0.2576, 0.9395, 0.6551], ["O", 0.537, 0.751, 0.9545], ["O", 0.1569, 0.4355, 0.9449], ["N", 0.6208, 0.7372, 0.8718], ["Ti", 0.5562, 0.8689, 0.5928], ["Ti", 0.3635, 0.2745, 0.8113], ["N", 0.8097, 0.0473, 0.9858], ["O", 0.6047, 0.1142, 0.4682], ["N", 0.709, 0.5999, 0.9418], ["Si", 0.1217, 0.888, 0.6718], ["Ti", 0.7531, 0.4539, 0.7958], ["Ti", 0.3634, 0.8937, 0.5371], ["Ti", 0.2129, 0.6376, 0.7], ["Ti", 0.057, 0.3766, 0.5468], ["Si", 0.3752, 0.8654, 0.6766], ["O", 0.1512, 0.7966, 0.7104], ["O", 0.0657, 0.5926, 0.7222], ["O", 0.8884, 0.7074, 0.8775], ["O", 0.6229, 0.6811, 0.691], ["Ti", 0.4747, 0.5972, 0.5643], ["N", 0.4029, 0.9156, 0.4765], ["O", 0.3585, 0.7276, 0.6882], ["Ti", 0.0506, 0.3504, 0.916], ["Ti", 0.5353, 0.7588, 0.7364], ["O", 0.2683, 0.6229, 0.9605]]}, "definitions": "The barrier for holes is the channel's valence edge less the insulator's, and that for electrons is the insulator's conduction edge less the channel's. By our own rule, the glass's valence edge passes over one filled level for every 20 anions, which in oxides usually puts it 0.2 to 0.7 eV under the highest, and with nitrogen can put it further. Its conduction edge passes over up to as many empty levels that are spread over fewer than ten atoms.", "run_times": ["r²SCAN and HSE06 on the channel's crystal in our DFT code (8 atoms): 44 s on 16 vCPUs (Intel Xeon).", "melt, quench and vibrations of the glass with PET-MAD, 6 runs (110 atoms): 1,357 to 1,511 s each on 4 vCPUs (Intel Xeon).", "r²SCAN relaxation of the glass in our DFT code, 6 runs (110 atoms): 198 to 431 s each on 16 vCPUs (AMD EPYC, Intel Xeon).", "levels of the glass in our DFT code, once with HSE06 and twice with dielectric-dependent PBE0, 6 runs (110 atoms): 346 to 658 s each on 16 vCPUs (AMD EPYC, Intel Xeon).", "melt and quench of the insulator on the channel with PET-MAD, 10 runs (239 atoms): 668 to 1,342 s each on 16 vCPUs (AMD EPYC, Intel Xeon).", "r²SCAN relaxation of the stack in our DFT code, 10 runs (239 atoms): 258 to 755 s each on 16 vCPUs (AMD EPYC, Intel Xeon)."]}